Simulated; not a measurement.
{"formula": "Sr2Mg4Zn3Al", "space_group": "P-4m2", "property": "Bader charges", "method": {"name": "r²SCAN, with Bader's analysis of the density", "program": "our DFT code", "known_error": "In our tests on over 100 crystals, our DFT code's and VASP's mean charges of an element differed by 0.01 e in the median, and by about 0.3 e at most, in perchlorates, where our DFT code's match a calculation with all the electrons."}, "notes": ["Sites are numbered by element in the order of the structure's list, and are given only where an element's atoms differ by 0.05 e or more.", "A Bader charge is not an oxidation state: in a salt it's usually smaller, and in an alloy it also counts how the atoms share the space.", "Our own script averages the atoms' charges, and gives any maximum of the density on a bond between two like atoms of a non-metal or metalloid to those atoms.", "Electrons between the atoms, as in an electride, count as an atom's unless the density has a maximum there."], "structure": {"cell": {"a": 4.553, "c": 11.843}, "sites": [["Sr", "2g", 0, 0.5, 0.2545], ["Mg", "1a", 0, 0, 0], ["Mg", "1b", 0.5, 0.5, 0], ["Mg", "2g", 0, 0.5, 0.6321], ["Zn", "1c", 0.5, 0.5, 0.5], ["Zn", "2g", 0, 0.5, 0.8609], ["Al", "1d", 0, 0, 0.5]], "relaxed_in": "r²SCAN", "starting_structure": "a calculated one from the Alexandria database"}, "values": {"mean_charges_e": {"Sr": 1.32, "Mg": 1.2, "Zn": -1.98, "Al": -1.5}, "charges_of_unlike_sites_e": {"Zn1": -1.35, "Zn2": -2.3}, "mean_basin_volumes_Å3": {"Sr": 21.8, "Mg": 10.7, "Zn": 40.6, "Al": 37.4}}, "ground_state": {"method": "r²SCAN", "program": "our DFT code", "energy_above_hull_meV_per_atom": 93, "magnetic_order": "none"}, "run_times": {"this_property": ["Our DFT code, r²SCAN single point with Bader charges (10 atoms, 384 k-points): 35 s on 4 vCPUs (AMD EPYC)."]}}